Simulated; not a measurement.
{"formula": "Li5TaO5", "space_group": "C2/c", "property": "refractive index and optical absorption", "method": {"name": "r²SCAN by independent particles, moved to HSE06's gap, without excitons, local fields, phonons or spin–orbit coupling", "program": "dft", "known_error": "In our tests on 54 crystals with direct gaps over 1.2 eV, it missed the refractive index measured below the gap by 3% on average, while Abbe numbers were about a quarter too high, and absorption near the edge was often only half the measured."}, "notes": ["The onsets share the error of HSE06's gap. In our tests on 35 oxides of early transition metals to which it gave over 4 eV, HSE06's gap was always wider than the measured one, mostly an edge of absorption, by 1.0 eV on average.", "Coordinates of k are in the reciprocal axes of the conventional cell.", "The remaining notes are on the crystal's structure and ground state.", "In a wide-gap oxide of Ti, V, Nb, Ta, Mo or W, the gap in r²SCAN is typically 0 to 15% below the measured edge of absorption, by our tests."], "caution": "The crystal's structure or ground state is in some doubt; see the notes after the results.", "values": {"refractive_index_at_long_wavelengths": 1.76, "electronic_permittivity": 3.1, "refractive_index_at_589_nm": 1.79, "refractive_index_at_589_nm_by_polarisation": {"along b": 1.77, "at 3° from a": 1.79, "nearly perpendicular to the ab plane": 1.8}, "birefringence_at_long_wavelengths": 0.032, "birefringence_at_589_nm": 0.035, "abbe_number": 43, "onset_of_direct_absorption_at_1_per_μm_eV": 5.73, "onset_above_band_gap_eV": 0.23, "onset_of_direct_absorption_at_10_per_μm_eV": 6.69, "direct_absorption_at_589_nm_per_μm": 0, "efficiency_of_an_ideal_solar_cell_0.5_μm_thick_by_direct_absorption_percent": 0.0}, "structure": {"cell": {"a": 5.664, "b": 9.209, "c": 8.971, "beta": 104.5}, "sites": [["Li", "4e", 0, 0.1703, 0.25], ["Li", "8f", 0.1243, 0.3256, 0.0601], ["Li", "8f", 0.1583, 0.1148, 0.5415], ["Ta", "4e", 0, 0.5875, 0.25], ["O", "4e", 0, 0.3855, 0.25], ["O", "8f", 0.1586, 0.3312, 0.6061], ["O", "8f", 0.1871, 0.1127, 0.0883]], "relaxed_in": "r²SCAN", "starting_structure": "a calculated one from the Materials Project"}, "ground_state": {"method": "r²SCAN", "program": "dft", "energy_above_hull_meV_per_atom": 42, "magnetic_order": "none"}, "notes_on_the_results": {"notes": ["Every transition is moved up by 1.09 eV, which makes the least direct gap 5.57 eV, as in HSE06. The band gap in HSE06 is 5.50 eV, and without phonons nothing is absorbed between the two.", "The transition across r²SCAN's least direct gap, at a point near k = (0, 0, 0.08), is weak: its Kane energy 2|p|²/m is 0.21 eV, as a mean over polarisations. The first transition at that point whose mean Kane energy is 1 eV or more lies 1.37 eV higher.", "Some polarisation reaches 1 per μm at 5.60 eV, and at 6.12 eV all of them do, a spread of 0.52 eV. The first polarisation lies at 48° from a and the last along b, 90° apart.", "Up to 13 eV, the mean ε₂, smoothed, has peaks of 4.4 at 7.3 eV, 4.1 at 9.0 eV and 3.5 at 11.7 eV.", "The remaining notes are on the crystal's structure and ground state.", "Another structure of this formula, one from the Materials Project in space group C2/m, lies 38 meV per atom below the crystal."]}, "run_times": {"this_property": ["HSE06 single point with band energies (22 atoms, 24 k-points, bands at 5 k-points): 17 s on 16 vCPUs (AMD EPYC).", "r²SCAN single point with independent-particle optics, 2 runs (22 atoms, 75 k-points): 16 s (1 k-point for the optics, 45 empty bands) and 3.6 min (65 empty bands) on 4 vCPUs (AMD EPYC).", "Together these used 20 vCPU-minutes."]}}